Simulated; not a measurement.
{"formula": "C18H8Cl4O2", "space_group": "C2/c", "property": "band gap", "method": {"name": "HSE06, without phonons or spin–orbit coupling, but for the values that name the coupling", "program": "dft", "known_error": ""}, "notes": ["HSE06's band edges were sought on its k-mesh, at points where the ground state's bands lie at or near their edges, and where its own levels pointed to a narrower gap. So a place that symmetry doesn't fix is usually taken from those bands, and is only rough.", "Coordinates of k are in the reciprocal axes of the conventional cell."], "values": {"band_gap_eV": 3.71, "gap_type": "indirect", "valence_top_at": "near k = (0, 0.67, 0)", "conduction_bottom_at": "Γ", "least_direct_gap_eV": 3.91, "least_direct_gap_at": "near k = (0.7, 0.05, −0.1)", "band_gap_with_spin_orbit_eV": 3.71}, "structure": {"cell": {"a": 15.648, "b": 8.637, "c": 13.162, "beta": 120.66}, "sites": [["C", "8f", 0.0451, 0.0752, 0.3472], ["C", "8f", 0.0705, 0.059, 0.2474], ["C", "8f", 0.0738, 0.3131, 0.4821], ["C", "8f", 0.0816, 0.2357, 0.395], ["C", "8f", 0.115, 0.4606, 0.5144], ["C", "8f", 0.1297, 0.3054, 0.3417], ["C", "8f", 0.1312, 0.2026, 0.2545], ["C", "8f", 0.1615, 0.469, 0.9596], ["C", "8f", 0.1695, 0.4539, 0.3724], ["H", "8f", 0.0381, 0.2595, 0.5253], ["H", "8f", 0.112, 0.4772, 0.0841], ["H", "8f", 0.1924, 0.3541, 0.9871], ["H", "8f", 0.207, 0.5051, 0.3304], ["O", "8f", 0.1698, 0.2237, 0.1959], ["Cl", "8f", 0.0918, 0.0622, 0.962], ["Cl", "8f", 0.1293, 0.1107, 0.7441]], "relaxed_in": "r²SCAN+rVV10", "starting_structure": "a measured one from the Crystallography Open Database"}, "ground_state": {"method": "r²SCAN+rVV10", "program": "dft", "energy_above_hull_meV_per_atom": 300, "band_gap_eV": 2.57, "magnetic_order": "none"}, "notes_on_the_results": {"notes": ["Spin–orbit coupling doesn't change the gap in r²SCAN on this structure, and so is taken not to change HSE06's.", "The remaining notes are on the crystal's structure and ground state.", "Its volume ends 5% smaller than in the measured structure from which it began. The calculation leaves out thermal and zero-point expansion."]}, "run_times": {"this_property": ["HSE06 single point with band energies (64 atoms, 12 k-points, bands at 6 k-points): 70 s on 32 vCPUs (Intel Xeon).", "r²SCAN single point, 2 runs (64 atoms): 10 s (60 k-points) and 12 s (12 k-points) on 16 vCPUs.", "r²SCAN single point with band energies, 2 runs (64 atoms, 12 k-points): 29 s (bands at 29 k-points) and 36 s (bands at 52 k-points) on 16 vCPUs (Intel Xeon).", "r²SCAN+SOC single point with band energies (64 atoms, 12 k-points, with a search for the band edges over many further k-points): 52 s on 16 vCPUs (Intel Xeon).", "Together these used 74 vCPU-minutes.", "Of these, the runs added for a study of the band edges with spin–orbit coupling (methods run: r²SCAN, r²SCAN+SOC) used 37 vCPU-minutes.", "A calculation may also rest on runs that weren't added for it."]}}